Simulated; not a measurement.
{"formula": "Ba3P2S8", "space_group": "P-3m1", "property": "band gap", "method": {"name": "HSE06, without phonons or spin–orbit coupling, but for the values that name the coupling", "program": "dft", "known_error": "In our tests on 150 semiconductors to which it gave 1 to 4 eV, HSE06 missed the measured gap by 0.3 eV on average, and was up to about 1 eV too narrow in ionic ones."}, "values": {"band_gap_eV": 2.99, "gap_type": "direct", "valence_top_at": "A", "conduction_bottom_at": "A", "least_direct_gap_eV": 2.99, "band_gap_with_spin_orbit_eV": 2.99}, "structure": {"cell": {"a": 6.624, "c": 8.668}, "sites": [["Ba", "1a", 0, 0, 0], ["Ba", "2d", "1/3", "2/3", 0.3688], ["P", "2d", "1/3", "2/3", 0.7828], ["S", "2d", "1/3", "2/3", 0.0149], ["S", "6i", 0.1689, 0.8311, 0.692]], "relaxed_in": "r²SCAN+rVV10", "starting_structure": "a calculated one from the Materials Project"}, "ground_state": {"method": "r²SCAN+rVV10", "program": "dft", "energy_above_hull_meV_per_atom": 0, "band_gap_eV": 2.29, "magnetic_order": "none"}, "notes_on_the_results": {"notes": ["The valence bands are as high at Γ, to within 0.01 eV.", "Spin–orbit coupling doesn't change the gap in r²SCAN on this structure, and so is taken not to change HSE06's."]}, "run_times": {"this_property": ["HSE06 single point with band energies (13 atoms, 36 k-points, bands at 2 k-points): 60 s on 16 vCPUs (AMD EPYC).", "r²SCAN single point, 2 runs (13 atoms): 3 s (36 k-points) and 8 s (144 k-points) on 4 vCPUs (AMD EPYC).", "r²SCAN single point with band energies, 2 runs (13 atoms, 36 k-points): 5 s (bands at 12 k-points) and 23 s (bands at 46 k-points) on 4 vCPUs.", "r²SCAN+SOC single point with band energies (13 atoms, 36 k-points, with a search for the band edges): 70 s on 16 vCPUs (AMD EPYC).", "Together these used 37 vCPU-minutes.", "Of these, the runs added for a study of the band edges with spin–orbit coupling used 21 vCPU-minutes."]}}